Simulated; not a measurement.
{"fragment": "Rh(CH2CHCH2)", "formula": "RhC3H5", "covered_by": "Si*, 24 in the cell, or 15.2 a nm²", "face": "MnP-type RhSi(011)", "about": "Part of a network of reactions for the thermal atomic layer deposition of RhSi on itself. The slab was cut from the crystal at rev-vdW-DF2's lattice (a = 5.570, b = 3.107, c = 6.393 Å), and is 7.0 Å thick, with its lowest 50% of atoms held and Si outermost. In rev-vdW-DF2 it had the lowest surface energy of 38 endings of 9 low-index faces that aren't polar, each in its smallest cell, at chemical potentials midway between those of the film's equilibria with its two neighbouring solids. In rev-vdW-DF2's tests of this slab with Cl, CO and an adatom, a finer k-mesh than the energies' moved an energy of adsorption by up to 0.02 eV (1.2%), and more held layers by 0.05 eV (3.8%), where the percentages are of those energies' mean size. The film is taken to be this form of the crystal, though it may grow in another, or be amorphous.", "method": "Plane-wave PAW DFT in our DFT code. rev-vdW-DF2 made the structures and vibrations, from starts that learned potentials proposed, and r²SCAN+rVV10, optB88-vdW and RPBE are single points on those structures. optB88-vdW is close kin to rev-vdW-DF2, so their agreement shows little. RPBE has no dispersion, so it binds large fragments too weakly, to the slab and to each other. A star marks what is adsorbed. Energies are electronic, with no zero-point energy unless they say so. PET-MAD ran with D3 dispersion. The slab is Rh48Si48, with its lowest 48 atoms held, in a cell of 1.58 nm² by 25 Å, with a dipole correction. Its k-mesh is 2×2 shifted for structures and 2×2 shifted for energies, which are extrapolated from a Gaussian smearing of 0.2 eV. Each energy had a search for lower electronic states. rev-vdW-DF2's also tested for a magnet, and the other methods have spin only where it found one. In a bond or a structure the slab's atoms are marked (s) and the layer's (l), and z is from the slab's highest atom under the layer alone. Atoms count as bonded within 1.22 times the sum of their covalent radii plus 0.1 Å, and hollows of different stacking aren't told apart. Wavenumbers are with the slab held still, so by the reduced mass the stretch of a bond to one of its atoms is too low, by up to about half where that atom is much the lighter. The layer is held still too, so the stretch of a heavy atom's bond to one of its light atoms can be several times too low. The layer serves as the surface. Its atoms stay near their places in the lowest arrangement found in which all touch the slab, and none of the slab's moves by over about 1.8 Å. Each energy is taken against that layer alone. Whatever the equation names is added to the whole layer. Whether such a layer would form, or last at a process's temperature, isn't tested here.", "the_layer_alone_in_rev-vdW-DF2": {"copies_by_their_bonds": {"Si to 2 Rh and 1 Si": 8, "Si to 1 Si": 7, "Si to 1 Rh and 1 Si": 5, "Si to 1 Rh and 2 Si": 4}, "contacts_of_bonding_length_between_copies": {"Si–Si": 34}}, "known_errors": ["Against 9 binding energies of H, O and small molecules on Ru, Rh and Ir, derived from measurements, the mean absolute error was 0.33 eV (29% of the mean size) in rev-vdW-DF2, 0.49 (43%) in r²SCAN+rVV10, 0.33 (29%) in optB88-vdW and 0.29 (25%) in RPBE. In rev-vdW-DF2, all of them were too strong. RPBE's error is mostly that of NH₃ and two alkanes, which it binds too weakly or not at all. In rev-vdW-DF2, 7 differences between them of over 0.2 eV (0.61 on average) were 25% off, and 100% had the right sign. So rev-vdW-DF2 missed our pass mark (0.2 eV and 25%, with differences under 50% off and 85% right in sign). Trends between faces are barely tested. No measured case had a halogen, a precursor or a large ligand, or was on Mo or a compound.", "In all 26 whole reactions that were checked against tabulated enthalpies (of metal halides, carbonyls and RuO₄), all four methods put the way from the gaseous precursor to the film too far uphill, by a mean 1.6 to 1.9 eV a molecule (47% to 57% of the mean size). Their spread doesn't show this error, and how it's shared among the steps is unknown.", "That check is of clean faces. Among spectators only two values were checked, water's binding among O on Ru and CO's barrier to burning among O on Rh (with 0.44 of a layer, against the measured 0.5), and the mean absolute error was 0.18 eV (20% of the mean size) in rev-vdW-DF2, 0.33 (37%) in r²SCAN+rVV10, 0.18 (21%) in optB88-vdW and 0.27 (30%) in RPBE. These are too few for a pass.", "A lower arrangement may exist. A fragment that is no step's reactant has seldom had such a start.", "Of 161 random states and tops on covered faces, a search twice as long from another seed found one lower by over 0.1 eV for 29 (18%), by 1.12 eV at most, and only a higher one for 25. It found one for 1 of the 2 that had none.", "In 14 random cases with no spin in the narrower cells, VASP's r²SCAN+rVV10 gave the saddles' heights over their two ends within 0.008 eV of this program's on average (1.0% of their mean size), and 0.04 eV at worst."], "search": "The learned potential PET-MAD relaxed 112 starts, and then 64 changes to the lowest. Another learned potential relaxed the lowest again, with more starts. DFT relaxed 4 of the proposed structures.", "reaction": "Rh(solid) + 3 CH4(g) → Rh(CH2CHCH2)* + 3.5 H2(g)", "its_energy_eV": {"covered": {"rev-vdW-DF2": 1.46, "r²SCAN+rVV10": 1.44, "optB88-vdW": 1.47, "RPBE": 2.28, "range": "0.84 eV, 51% of their mean size (0.03 eV without RPBE)", "signs": "agree"}, "clean": {"rev-vdW-DF2": 2.09, "r²SCAN+rVV10": 2.29, "optB88-vdW": 2.06, "RPBE": 2.82}}, "rise_from_the_clean_face_eV": {"rev-vdW-DF2": -0.64, "r²SCAN+rVV10": -0.85, "optB88-vdW": -0.58, "RPBE": -0.54, "range": "0.31 eV, 48% of their mean size (0.27 eV without RPBE)", "signs": "agree"}, "in_rev-vdW-DF2": {"bonded": "Rh to 5 Si", "bonded_on_the_clean_face": "Rh to 4 Rh and 2 Si", "bonds_to_the_slab_Å": {"Rh1–Si(l)": [2.35, 2.36, 2.37, 2.58], "Rh1–Si(s)": [2.58]}, "own_bonds_Å": {"Rh1–C2": 2.31, "C2–H3": 1.09, "C2–H4": 1.09, "Rh1–C5": 2.17, "C2–C5": 1.42, "C5–H6": 1.09, "Rh1–C7": 2.24, "C5–C7": 1.41, "C7–H8": 1.09, "C7–H9": 1.09}, "bader_charge_e": -0.7, "bader_charges_e": {"Rh1": -0.63, "C2": -0.14, "H3": 0.05, "H4": 0.05, "C5": -0.05, "H6": 0.05, "C7": -0.12, "H8": 0.04, "H9": 0.04}, "work_function_eV": {"the_layer_alone": 4.76, "with_it": 4.42}, "wavenumbers_cm-1": "77 89 96 148 170 200 297 336 388 518 744 753 891 913 919 950 996 1189 1205 1375 1451 1474 3030 3036 3056 3119 3121", "structure_Å": "Rh1 0.00 0.00 2.44; C2 1.08 -0.37 4.45; H3 2.15 -0.21 4.59; H4 0.69 -1.34 4.77; C5 0.22 0.76 4.46; H6 0.66 1.77 4.49; C7 -1.17 0.60 4.25; H8 -1.66 -0.32 4.56; H9 -1.80 1.49 4.17; Si(s) 0.80 -0.04 -0.01; Si(l) -1.95 -0.04 1.10; Si(l) -1.17 -2.23 1.85; Si(l) 0.07 2.13 1.40; Si(l) 2.02 -1.07 1.91"}, "run_times": ["a search for a fragment's layers with the learned potential PET-MAD (132 atoms): 6,828 s on 16 vCPUs (AMD EPYC).", "anneals by molecular dynamics, and relaxations with a learned potential, and not DFT (120 atoms): 67 s on one shared H100.", "relaxations with a learned potential, and not DFT, 2 runs (120 to 129 atoms): 1 to 19 s each on one shared H100.", "rev-vdW-DF2 relaxation of a slab in our DFT code, 9 runs (120 to 129 atoms): 84 to 442 s each on 16 vCPUs (AMD EPYC, Intel Xeon).", "rev-vdW-DF2 single point on a slab in our DFT code, with a search for lower electronic states, 5 runs (120 to 129 atoms): 62 to 688 s each on 16 vCPUs (AMD EPYC, Intel Xeon).", "a search for a fragment's poses with the learned potential PET-MAD (129 atoms): 664 s on 16 vCPUs (AMD EPYC).", "r²SCAN+rVV10 single point on a slab in our DFT code, with a search for lower electronic states, 2 runs (120 to 129 atoms): 136 to 179 s each on 16 vCPUs (AMD EPYC).", "optB88-vdW single point on a slab in our DFT code, with a search for lower electronic states, 2 runs (120 to 129 atoms): 39 to 123 s each on 16 vCPUs (AMD EPYC, Intel Xeon).", "RPBE single point on a slab in our DFT code, with a search for lower electronic states, 2 runs (120 to 129 atoms): 37 to 42 s each on 16 vCPUs (AMD EPYC, Intel Xeon).", "rev-vdW-DF2 force constants of an adsorbate by finite differences in our DFT code, 2 runs (129 atoms): 692 to 818 s each on 16 vCPUs (AMD EPYC, Intel Xeon)."]}